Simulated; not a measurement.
{"formula": "LiIrSn4", "space_group": "I4/mcm", "property": "Seebeck coefficient against doping and temperature", "of": {"carriers": "holes"}, "method": {"name": "Boltzmann equation at a constant relaxation time, on r²SCAN's bands with spin–orbit coupling", "program": "The DFT code and BoltzTraP2 26.3.1", "known_error": "In our tests on six undoped semimetals at 300 K, it had the wrong sign in four, and missed the measured coefficients by 9 to 177 μV/K. In later tests with the DFT code on ScAs and WSi₂, whose bands overlap by over 1 eV, it had the right signs, and missed their small coefficients by up to 7 μV/K. Our only test on a doped crystal whose bands overlap by over 0.1 eV in r²SCAN was Cu₃SbSe₄, which is really a semiconductor, and there it missed measured coefficients by up to 340 μV/K."}, "notes": ["BoltzTraP2 interpolated the bands from 624 k-points that symmetry leaves distinct, and misses further points near the edges by about 8 meV.", "Each mass is that of one parabolic band with as many holes and the same conductivity or Seebeck coefficient. Those are of the holes alone, and count the undoped crystal's own among them.", "The values without an axis are for grains of all orientations side by side.", "While one sign of carrier conducts, the coefficient depends on how the relaxation time changes with energy, and not on its length. The second set of values has scattering in proportion to the density of states, which in doped crystals missed measurements by more, nearly always falling short, and sometimes had the wrong sign. Among undoped semimetals it had the measured sign in CoSi, NbP, NbAs, TaAs and ScAs, but on r²SCAN's bands not in Fe₂VAl.", "Doping only moves the Fermi level in the static crystal's bands, which is crude at 10²¹ per cm³. Phonon drag and polarons are left out, and whether the crystal can be so doped or so heated isn't calculated."], "caution": "Some of these results are doubtful; see the notes after them.", "structure": {"cell": {"a": 6.62, "c": 11.399}, "sites": [["Li", "4c", 0, 0, 0], ["Ir", "4a", 0, 0, 0.25], ["Sn", "16l", 0.1578, 0.6578, 0.135]], "relaxed_in": "r²SCAN", "starting_structure": "a measured one from the Crystallography Open Database"}, "values": {"net_doping_per_cm3": [1e+18, 1e+19, 1e+20, 1e+21], "seebeck_coefficient_microvolt_per_K": {"300 K": [-21, -20, -15, 25], "600 K": [-18, -18, -13, 27], "900 K": [-14, -13, -10, 23]}, "seebeck_coefficient_with_scattering_by_density_of_states_microvolt_per_K": {"300 K": [-2, -2, 4, 50], "600 K": [16, 16, 22, 53], "900 K": [28, 29, 32, 45]}, "seebeck_coefficient_by_axis_microvolt_per_K": {"a": {"300 K": [-11, -11, -9, 6], "600 K": [-18, -18, -15, 7], "900 K": [-22, -22, -19, 9]}, "c": {"300 K": [-26, -26, -18, 34], "600 K": [-19, -18, -12, 35], "900 K": [-10, -9, -6, 28]}}, "conductivity_over_relaxation_time_1e18_per_ohm_m_s": {"300 K": [110, 110, 110, 140], "600 K": [130, 130, 130, 150], "900 K": [150, 150, 150, 160]}, "conductivity_over_relaxation_time_by_axis_1e18_per_ohm_m_s": {"a": {"300 K": [61, 61, 60, 62], "600 K": [65, 65, 64, 63], "900 K": [70, 70, 69, 68]}, "c": {"300 K": [220, 220, 210, 290], "600 K": [270, 270, 260, 310], "900 K": [310, 310, 300, 330]}}, "undoped_seebeck_coefficient_microvolt_per_K": {"300 K": -21, "600 K": -19, "900 K": -14}, "undoped_seebeck_coefficient_with_scattering_by_density_of_states_microvolt_per_K": {"300 K": -2, "600 K": 16, "900 K": 28}, "undoped_seebeck_coefficient_by_axis_microvolt_per_K": {"a": {"300 K": -11, "600 K": -18, "900 K": -22}, "c": {"300 K": -26, "600 K": -19, "900 K": -10}}, "undoped_conductivity_over_relaxation_time_1e18_per_ohm_m_s": {"300 K": 110, "600 K": 130, "900 K": 150}, "undoped_conductivity_over_relaxation_time_by_axis_1e18_per_ohm_m_s": {"a": {"300 K": 61, "600 K": 65, "900 K": 70}, "c": {"300 K": 220, "600 K": 270, "900 K": 310}}, "undoped_carriers_of_each_sign_per_cm3": {"300 K": 3.9e+20, "600 K": 4.9e+20, "900 K": 6.2e+20}, "fermi_level_below_the_valence_band_top_eV": {"300 K": [0.39, 0.39, 0.4, 0.51], "600 K": [0.4, 0.4, 0.41, 0.52], "900 K": [0.4, 0.41, 0.42, 0.52]}, "conductivity_mass_in_electron_masses": {"300 K": [0.19, 0.19, 0.19, 0.23], "600 K": [0.2, 0.2, 0.21, 0.24], "900 K": [0.22, 0.22, 0.23, 0.26]}, "seebeck_mass_in_electron_masses": {"300 K": [0.88, 0.88, 0.94, 1.3], "600 K": [0.96, 0.97, 0.99, 1.0], "900 K": [0.94, 0.94, 0.94, 0.91]}, "highest_power_factor_over_relaxation_time_1e10_W_per_m_K2_s": {"300 K": 8.7, "600 K": 11, "900 K": 8.1}, "doping_at_that_power_factor_per_cm3": {"300 K": 1e+21, "600 K": 1e+21, "900 K": 1e+21}, "seebeck_coefficient_at_that_power_factor_microvolt_per_K": {"300 K": 26, "600 K": 27, "900 K": 23}, "overlap_of_these_bands_eV": 0.63}, "ground_state": {"method": "r²SCAN", "program": "dft", "energy_above_hull_meV_per_atom": 0, "magnetic_order": "none"}, "notes_on_the_results": {"notes": ["The undoped crystal's own electrons and holes change the coefficient by 10 μV/K or more up to 10²¹ per cm³ at 300 K, up to 10²¹ at 600 K and up to 10²¹ at 900 K, and the second set's often at heavier doping and lower temperature too. Those values, of which some even have their sign reversed, hang on the overlap, and on giving electrons and holes the same relaxation time. HSE06 gives these bands no gap.", "The bands have an overlap of 0.63 eV, against an overlap of 0.68 eV without spin–orbit coupling. A narrow gap or an overlap can change much with the method, and these results with it.", "Within 0.3 eV of their top, the valence bands have maxima at a point near k = (0.65, 0.35, 0) (4 valleys) and at a point near k = (0, 0, 0.39) (2 valleys, 0.17 eV lower). Here k is in the reciprocal axes of the conventional cell. Valleys with a barrier of under 15 meV between them count as one.", "If the real crystal has a gap, even HSE06 may leave it too narrow or closed, since the structure was relaxed without one, which can move the bonds that set it.", "The undoped values hang on the overlap, and the coefficient above all on the assumption that electrons and holes have the same relaxation time. At 600 and 900 K the two sets disagree even in its sign, so the bands alone don't settle it.", "The highest power factor is sought among the dopings of 10¹⁷ to 10²¹ per cm³ that give the coefficient the carriers' own sign, and leave the Fermi level within 0.5 eV of the overlap. At 600 and 900 K it is still rising at one of those limits. At 300, 600 and 900 K its coefficient is under 100 μV/K in size, so the carriers' own conduction of heat would leave a poor thermoelectric."]}, "run_times": {"this_property": ["r²SCAN+SOC single point with band energies, 6 runs (12 atoms, 200 k-points): from 15 s (bands at 22 k-points) to 75 s (bands at 128 k-points) on 16 vCPUs, summing to 4.0 min.", "BoltzTraP2, band interpolation and Boltzmann transport (12 atoms, 11 bands, 624 irreducible k-points): 13 s on 4 vCPUs (AMD EPYC).", "BoltzTraP2, band interpolation and search for valleys (12 atoms, 11 bands, 624 irreducible k-points): 11 s on 4 vCPUs (AMD EPYC).", "Together these used 65 vCPU-minutes."]}}